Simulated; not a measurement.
{"fragment": "WF5", "formula": "WF5", "face": "W(110)", "about": "Part of a network of reactions for the thermal atomic layer deposition of W on itself. The slab was cut from the crystal at rev-vdW-DF2's lattice (a = 3.172 Å), and is 6.7 Å thick, with its lowest 50% of atoms held. In rev-vdW-DF2's tests of this slab with Cl, CO and an adatom, a finer k-mesh than the energies' moved an energy of adsorption by up to 0.04 eV (2.1%), a wider cell (where the site was the same) by 0.010 eV (0.5%), and more held layers by 0.02 eV (0.8%), where the percentages are of those energies' mean size.", "method": "Plane-wave PAW DFT. rev-vdW-DF2 made the structures and vibrations, from starts that learned potentials proposed, and r²SCAN+rVV10, optB88-vdW and RPBE are single points on those structures. optB88-vdW is close kin to rev-vdW-DF2, so their agreement shows little, and RPBE has no dispersion, so it binds large fragments too weakly. A star marks what is adsorbed. Each fragment is alone in its cell on a clean face, where a film that grows is crowded and rough. Energies are electronic, with no zero-point energy unless they say so. The slab is W64, with its lowest 32 atoms held, in a cell of 1.14 nm² by 25 Å, with a dipole correction. Its k-mesh is 3×3 for structures and 3×3 for energies, which are extrapolated from a Gaussian smearing of 0.2 eV. Each energy had a search for lower electronic states. rev-vdW-DF2's also tested for a magnet, and the other methods have spin only where it found one. Free molecules and solids were relaxed in rev-vdW-DF2 too, in cells and meshes of their own, and each method has one cutoff for them and the slab. Atoms count as bonded within 1.22 times the sum of their covalent radii plus 0.1 Å, and hollows of different stacking aren't told apart. Wavenumbers are with the slab held still, so by the reduced mass the stretch of a bond to one of its atoms is too low, by up to about half where that atom is much the lighter.", "search": "The learned potential PET-MAD relaxed 112 starts, which were made by docking it at random sites. It then tried 96 changes to the lowest. Another learned potential relaxed 144 more starts. DFT relaxed 2 of the proposed structures.", "known_errors": ["Against 9 binding energies of H, O and small molecules on Ru, Rh and Ir, derived from measurements, the mean absolute error was 0.33 eV (29% of the mean size) in rev-vdW-DF2, 0.49 (43%) in r²SCAN+rVV10, 0.33 (29%) in optB88-vdW and 0.29 (25%) in RPBE. In rev-vdW-DF2, all of them were too strong. RPBE's error is mostly that of NH₃ and two alkanes, which it binds too weakly or not at all. In rev-vdW-DF2, 7 differences between them of over 0.2 eV (0.61 on average) were 25% off, and 100% had the right sign. So rev-vdW-DF2 missed our pass mark (0.2 eV and 25%, with differences under 50% off and 85% right in sign). Trends between faces are barely tested. No measured case had a halogen, a precursor or a large ligand, or was on Mo or a compound.", "In all 26 whole reactions that were checked against tabulated enthalpies (of metal halides, carbonyls and RuO₄), all four methods put the way from the gaseous precursor to the film too far uphill, by a mean 1.6 to 1.9 eV a molecule (47% to 57% of the mean size). Their spread doesn't show this error, and how it's shared among the steps is unknown.", "A random 75 early fragments were searched again, about three times as hard and from another seed. In rev-vdW-DF2 that found a state over 0.1 eV lower (3% of a mean formation energy) in 6 of them, by at most 0.8 eV. The larger ones among them had had about 50 to 65 starts on PET-MAD, where later ones have 112."], "first_starts_that_became_something_else_on_PET-MAD": {"WF4* + F*": 49, "WF3* + 2 F*": 1}, "adsorption_energy_eV": {"reaction": "WF5(g) → WF5*", "unpaired_electrons_in_the_gas": 1, "rev-vdW-DF2": -3.9, "r²SCAN+rVV10": -4.37, "optB88-vdW": -3.9, "RPBE": -2.46, "range": "1.91 eV, 52% of their mean size (0.47 eV without RPBE)", "signs": "agree"}, "formation_energy_eV": {"reaction": "W(solid) + 5 HF(g) → WF5* + 2.5 H2(g)", "rev-vdW-DF2": -4.7, "r²SCAN+rVV10": -5.36, "optB88-vdW": -5.14, "RPBE": -3.29, "range": "2.07 eV, 45% of their mean size (0.66 eV without RPBE)", "signs": "agree"}, "desorption": {"about": "Whole, by detailed balance with an ideal gas, assuming that every collision sticks with no barrier, on 15 sites a nm². It may react sooner. The adsorbate's atoms vibrate harmonically on a rigid slab, with imaginary modes and those under 50 cm⁻¹ raised to that, which understates the entropy of what is loosely bound.", "°C": [200, 300, 400], "rev-vdW-DF2_zero_point_change_on_adsorbing_eV": 0.03, "free_energy_of_adsorption_at_10_Pa_eV": {"rev-vdW-DF2": [-2.35, -2.04, -1.74], "r²SCAN+rVV10": [-2.83, -2.52, -2.21], "optB88-vdW": [-2.36, -2.05, -1.74], "RPBE": [-0.91, -0.6, -0.3]}, "log10_rate_constant_per_s": {"rev-vdW-DF2": [-21.4, -14.3, -9.4], "r²SCAN+rVV10": [-26.4, -18.5, -12.9], "optB88-vdW": [-21.5, -14.4, -9.4], "RPBE": [-6.0, -1.7, 1.4], "range": [20.4, 16.8, 14.3], "range_without_RPBE": [5.0, 4.2, 3.5]}}, "in_rev-vdW-DF2": {"bonded": "W to 4 W; F to 1 W (×4)", "bonds_to_the_slab_Å": {"W1–W(s)": [2.67, 2.67, 2.95, 2.95], "F2–W(s)": [2.23], "F3–W(s)": [2.18], "F4–W(s)": [2.18], "F5–W(s)": [2.23]}, "own_bonds_Å": {"W1–F2": 1.99, "W1–F3": 2.01, "W1–F4": 2.01, "W1–F5": 1.99, "W1–F6": 1.93}, "bader_charge_e": -1.34, "bader_charges_e": {"W1": 1.96, "F2": -0.67, "F3": -0.67, "F4": -0.67, "F5": -0.67, "F6": -0.62}, "work_function_eV": {"clean": 5.02, "with_it": 5.84}, "d_band_centre_of_the_bonded_atoms_when_clean_eV": 0.0, "largest_move_of_a_slab_atom_Å": 0.13, "wavenumbers_cm-1": "72 83 116 119 142 149 153 168 173 276 292 304 336 466 468 491 500 591", "poses_and_their_eV_above_it_on_the_structures_mesh": [["W to 4 W; F to 1 W (×4)", 0.0], ["W to 4 W; F to 1 W (×3)", 0.11]], "structure_Å": "W1 0.00 0.00 2.10; F2 -1.15 -1.62 2.24; F3 1.64 -1.16 2.29; F4 -1.64 1.15 2.29; F5 1.15 1.62 2.24; F6 -0.01 0.00 4.02; W(s) -0.98 -1.39 0.04; W(s) -1.78 1.26 0.11; W(s) 1.78 -1.26 0.12; W(s) 0.99 1.39 0.04"}, "run_times": ["a search for a fragment's poses with the learned potential PET-MAD (70 atoms): 422 s on 16 vCPUs (Intel Xeon).", "relaxations with a learned potential, and not DFT (70 atoms): 29 s on one shared H100.", "rev-vdW-DF2 relaxation of a slab, 3 runs (64 to 70 atoms): 78 to 207 s each on 16 vCPUs (AMD EPYC, Intel Xeon).", "rev-vdW-DF2 single point on a slab, with a search for lower electronic states, 3 runs (64 to 70 atoms): 122 to 322 s each on 16 vCPUs (AMD EPYC, Intel Xeon).", "r²SCAN+rVV10 single point on a slab, with a search for lower electronic states, 2 runs (64 to 70 atoms): 151 to 157 s each on 16 vCPUs (AMD EPYC).", "optB88-vdW single point on a slab, with a search for lower electronic states, 2 runs (64 to 70 atoms): 45 to 316 s each on 16 vCPUs (AMD EPYC, Intel Xeon).", "RPBE single point on a slab, with a search for lower electronic states, 2 runs (64 to 70 atoms): 29 to 195 s each on 16 vCPUs (AMD EPYC, Intel Xeon).", "rev-vdW-DF2 force constants of an adsorbate by finite differences in the DFT code (70 atoms): 3,065 s on 16 vCPUs (Intel Xeon)."]}